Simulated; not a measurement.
{"formula": "SrCaCuGeSi2", "space_group": "Fmmm", "property": "orbital make-up of the electronic states", "method": {"name": "r²SCAN, with Löwdin's projections of the states", "program": "our DFT code", "known_error": "In our tests on 61 crystals, our DFT code and VASP agreed within 0.05 eV on a centre and 1 point on a share nine times in ten, but another choice of orbitals often changes a share by 10 to 60% of itself, and typically moves a centre by 0.1 eV, or by 0.3 for an early metal's d and 0.7 for a metal's p."}, "notes": ["Our DFT code projects the states on free atoms' orbitals, made orthogonal by Löwdin's method, and our own script averages over energy, so counts and shares are approximate.", "A shell's centre is the mean energy of the middle 80% of its filled states, over all its element's atoms, and its marks are the means around their 10% and 90% points. Its count includes its share of the bonds, so a formally empty shell has one too.", "Energies are from the Fermi level, and states are counted down to −12 eV, or −17 for Ge 4s, Ge 4p and Si 3p. A shell may have gaps between its marks, so its centre is a mean and needn't be a level. Weight in a distant band can pull a mark far out, and the centre too.", "Densities of states are of both spins, and are converged to about 5%, except beside narrow peaks and in dips. Those at the Fermi level are averaged over about 0.1 eV, so beside a steep edge they take in its tail.", "The rest of the states lies in shells that aren't named, such as most elements' outer s, or in no orbital, as between the atoms. Most metals' empty p shells aren't projected on, so their neighbours' counts and shares take in part of that weight.", "The empty d shells of Sr and Ca are projected on for the shares, and not for the counts.", "The d shells of Sr and Ca are wide enough to take in part of the neighbours' states, so their weight at the Fermi level can be too high."], "structure": {"cell": {"a": 8.182, "b": 9.004, "c": 14.229}, "sites": [["Sr", "8f", 0.25, 0.25, 0.25], ["Ca", "8h", 0, 0.2435, 0], ["Cu", "8i", 0, 0, 0.3377], ["Ge", "8i", 0, 0, 0.1661], ["Si", "16n", 0.2421, 0, 0.4184]], "relaxed_in": "r²SCAN", "starting_structure": "a calculated one from the Open Quantum Materials Database"}, "values": {"filled_shells": {"Cu 3d": {"electrons_per_atom": 9.8, "centre_eV": -3.45, "lower_mark_eV": -4.2, "upper_mark_eV": -2.5}, "Ge 4s": {"electrons_per_atom": 1.5, "centre_eV": -8.9, "lower_mark_eV": -10.8, "upper_mark_eV": -4.0}, "Ge 4p": {"electrons_per_atom": 3.6, "centre_eV": -2.74, "lower_mark_eV": -6.4, "upper_mark_eV": -0.7}, "Si 3p": {"electrons_per_atom": 3.4, "centre_eV": -2.97, "lower_mark_eV": -6.9, "upper_mark_eV": -0.8}}, "states_at_the_fermi_level_per_eV_per_atom": 0.14, "mean_states_per_eV_per_atom_in_ranges_from_the_fermi_level": {"−1.5 to 0 eV": 0.36, "−0.3 to 0 eV": 0.18, "0 to 0.3 eV": 0.16, "0 to 1.5 eV": 0.28}, "shares_at_the_fermi_level_percent": {"Si 3p": 34, "Sr 4d": 26, "Ca 3d": 15, "Ge 4p": 12, "Cu 3d": 4, "the rest": 10}, "states_at_the_fermi_level_per_eV_per_atom_of_its_element": {"Sr 4d": 0.21, "Ca 3d": 0.12, "Cu 3d": 0.031, "Ge 4s": 0.002, "Ge 4p": 0.096, "Si 3p": 0.14}}, "ground_state": {"method": "r²SCAN", "program": "our DFT code", "energy_above_hull_meV_per_atom": 17, "magnetic_order": "none"}, "notes_on_the_results": {"notes": ["Within 1.5 eV of the Fermi level the density of states, per eV and atom and averaged over about 0.1 eV, is highest (0.62) at −0.95 eV. It stays above half of that from −1.18 to −0.33 eV. Within 1.5 eV of the Fermi level it is lowest (0.14) at +0.05 eV."]}, "run_times": {"this_property": ["Our DFT code, r²SCAN single point with density of states, 2 runs (12 atoms, 7×7×7 k-mesh, 12×12×12 k-mesh for the density of states): 29 to 30 s each on 16 vCPUs (AMD EPYC).", "Of these, the runs added for the analysis of the shells (methods run: r²SCAN) used 7.7 vCPU-minutes.", "Of these, the runs added for the analysis of the Fermi level (methods run: r²SCAN) used 8.0 vCPU-minutes.", "A calculation may also rest on runs that weren't added for it."]}}